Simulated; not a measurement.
{"title": "The binding of Al–Ti pairs in Mo", "host": {"structure": "body-centred cubic", "space_group": "Im-3m (229)", "sites_in_the_supercell": 108, "its_shortest_side_Å": 13.4}, "method": "Plane-wave PAW DFT in VASP 6.6.1, at 0 K and with no zero-point energy, in one periodic supercell of the ideal crystal. The learned potential PET-MAD proposed starts, and r²SCAN relaxed them. PBEsol and RPBE are single points on those structures, scaled to each one's own volume, and might themselves prefer others. All three share r²SCAN's corrections for a denser k-mesh and for elastic images. Relaxations were at a fixed lattice, at 420 eV on a 2×2×2 Γ-centred mesh. The pairs' began shaken, and any symmetry that they nearly ended with was then made exact. The guests' values are from final single points at 500 eV, on a 3×3×3 Γ-centred mesh, with Gaussian smearing of 0.2 eV extrapolated to none. The denser mesh is 5×5×5 Γ-centred, with r²SCAN's density held, so VASP warns of its stress and forces, which aren't used. The potential relaxed 16 placings of the pair, and r²SCAN 4 of those: the nearest few, and the potential's lowest. So a lower form, or a bound one further apart, can have been missed. Alone, Ti was first relaxed without spin, and then given a starting moment in the final point. No lone moment over 0.15 μB lasted, and the pairs ran without spin. A run with spin began with a few cycles of PBEsol+U, which aren't meant to converge, so that its moments started full. No value has a U.", "definitions": "A binding energy is the total energy of the two lone guests' cells, less that of the pair's cell and the perfect one, so it's positive where they attract. It's corrected for each cell's elastic energy with its periodic images, by point dipoles in an anisotropic continuum, from r²SCAN's stresses and stiffness in all three methods. Each guest is on the site that r²SCAN found lowest for it alone, of those listed as tried, and may shift in a pair. Only the lowest place of each sort is given, and another, such as a second kind of void, can lie within 0.03 eV. The host lacks only the atoms that the guests replace. No further vacancy, antisite or third guest takes part, and nothing precipitates, though any of those may lie far lower. Spins are collinear, with no spin–orbit coupling. A relaxation volume is that by which the free crystal would swell, and a moment is that in the atom's own sphere. A guest's neighbours are the host's atoms up to 0.35 Å beyond its nearest. A lone guest's offset of under 0.1 Å from its site may only be left from a shaken start.", "lab_check": "Pairs of two substitutional guests narrowly missed one of our marks against measurements. For five first-neighbour pairs of In in Cu and Ag, measured by perturbed angular correlation (tabulated by Baumvol et al., Phys. Rev. B 22, 5115), r²SCAN's mean error is 0.032 eV, or 29% of their mean binding, where the mark was 30%. But its mean error in their differences is 78% of the mean difference, where the mark was 70%. The sign is right in those five, and in five of six others of In in Ag (measured by Sternik and Królas). The sixth, In–Mn, attracts in the lab, while r²SCAN finds next to no binding. No other host, and no non-metal guest, was checked.", "known_errors": "The cell's size is probably the largest error. Going from 108 to 256 atoms moved r²SCAN's binding energy of the closest pair by 0.004 eV (2%) for Al–Al in Cu and 0.005 (10%) for Cu–Cu in Al, but by 0.08 (48%) for Ti–O in Al, whose greatest fell by 0.06 (60%). So one of under about 0.1 eV may be the cell's, even where the methods agree. Relaxing at the coarser settings can leave 0.02 eV, which is 20% of a weak binding of 0.1 eV. In five cases, denser meshes moved r²SCAN's by up to 0.024 eV (at most 14% of a case's largest), and the other two methods', with the shared correction, by up to 0.04 (at most 42%). In two, a higher cutoff with harder datasets moved them by up to 0.008 eV (5%). Those tests moved a lone guest's relaxation volume by up to 1.3 Å³ (20%). A harder search with the same potential, from another seed, found no lower pair in 6 of 6 cases. All these tests were in Al or Cu, but for one of the self-consistent mesh in Mo. Halving the smearing moves a binding energy by 0.005 eV on average (5% of a weak one), and by up to 0.025. No second code has repeated these values.", "host's_volume_per_atom_Å³": {"r²SCAN": 15.7, "PBEsol": 15.36, "RPBE": 16.04}, "lone_guests_in_r²SCAN": {"Al": {"site": "in place of Mo", "neighbours_Å": "8 Mo at 2.76", "off_its_site_Å": 0.0, "Bader_charge": 1.05, "relaxation_volume_Å³": -1.1, "principal_elastic_dipoles_eV": [-1.8, -1.8, -1.8]}, "Ti": {"site": "in place of Mo", "neighbours_Å": "8 Mo at 2.75", "off_its_site_Å": 0.0, "Bader_charge": 1.21, "moment_μB": 0.0, "relaxation_volume_Å³": -0.2, "principal_elastic_dipoles_eV": [-0.3, -0.3, -0.3]}}, "pairs": [{"distance_Å": 2.77, "binding_energy_eV": {"r²SCAN": -0.227, "PBEsol": -0.214, "RPBE": -0.21}, "of_which_the_corrections_eV": {"for_images": 0.0, "to_the_densest_mesh": -0.026}, "r²SCAN": {"their_sites'_distance_Å": 2.73, "shared_neighbours": 0, "change_in_relaxation_volume_Å³": 0.3, "host's_largest_move_Å": 0.04, "Al": {"neighbours_Å": "7 Mo at 2.76", "off_its_site_Å": 0.01, "Bader_charge": 0.91}, "Ti": {"neighbours_Å": "1 Mo at 2.72, 6 Mo at 2.74", "off_its_site_Å": 0.04, "Bader_charge": 1.18}}}, {"distance_Å": 3.1, "binding_energy_eV": {"r²SCAN": -0.112, "PBEsol": -0.095, "RPBE": -0.094}, "of_which_the_corrections_eV": {"for_images": 0.0, "to_the_densest_mesh": -0.027}, "r²SCAN": {"their_sites'_distance_Å": 3.15, "shared_neighbours": 4, "change_in_relaxation_volume_Å³": 0.2, "host's_largest_move_Å": 0.04, "Al": {"neighbours_Å": "4 Mo at 2.76, 4 Mo at 2.77", "off_its_site_Å": 0.01, "Bader_charge": 1.0}, "Ti": {"neighbours_Å": "4 Mo at 2.74, 4 Mo at 2.77", "off_its_site_Å": 0.04, "Bader_charge": 1.2}}}, {"distance_Å": 4.47, "binding_energy_eV": {"r²SCAN": -0.059, "PBEsol": -0.049, "RPBE": -0.05}, "of_which_the_corrections_eV": {"for_images": 0.0, "to_the_densest_mesh": -0.019}, "r²SCAN": {"their_sites'_distance_Å": 4.46, "shared_neighbours": 2, "change_in_relaxation_volume_Å³": 0.0, "host's_largest_move_Å": 0.04, "Al": {"neighbours_Å": "8 Mo at 2.76", "off_its_site_Å": 0.0, "Bader_charge": 1.04}, "Ti": {"neighbours_Å": "4 Mo at 2.74, 4 Mo at 2.75", "off_its_site_Å": 0.01, "Bader_charge": 1.21}}}, {"distance_Å": 5.23, "binding_energy_eV": {"r²SCAN": -0.019, "PBEsol": -0.008, "RPBE": -0.011}, "of_which_the_corrections_eV": {"for_images": 0.0, "to_the_densest_mesh": -0.017}, "r²SCAN": {"their_sites'_distance_Å": 5.23, "shared_neighbours": 0, "change_in_relaxation_volume_Å³": 0.0, "host's_largest_move_Å": 0.05, "Al": {"neighbours_Å": "8 Mo at 2.76", "off_its_site_Å": 0.0, "Bader_charge": 1.04}, "Ti": {"neighbours_Å": "4 Mo at 2.74, 3 Mo at 2.75, 1 Mo at 2.76", "off_its_site_Å": 0.0, "Bader_charge": 1.21}}}], "greatest_binding_energy_of_these_eV": {"r²SCAN": -0.019, "PBEsol": -0.008, "RPBE": -0.011}, "the_methods'_agreement": {"the_closest_form": "repels in r²SCAN, PBEsol and RPBE", "each_method's_lowest_form": "is within 0.02 eV of no binding in r²SCAN, PBEsol and RPBE", "methods_that_prefer_another_form_than_r²SCAN's_by_over_0.02_eV": "none"}, "atoms_near_r²SCAN's_lowest_pair_Å": "Al 0.00 0.00 0.00; Ti 1.58 1.58 4.73; Mo -0.01 -0.01 6.31; Mo 3.16 3.16 3.15; Mo -0.01 3.17 3.15; Mo 3.17 -0.01 3.15; Mo 0.00 3.16 6.32; Mo 3.16 0.00 6.32; Mo 3.17 3.17 6.32; Mo -1.59 -1.59 1.60; Mo -1.59 1.60 1.59; Mo 1.59 -1.59 -1.59; Mo 1.60 -1.59 1.59; Mo -1.59 1.59 -1.59; Mo 1.59 1.59 1.60; Mo 1.60 1.60 -1.59; Mo -1.60 -1.60 -1.59; Mo 0.00 0.00 3.11; Mo 0.00 -3.11 0.00; Mo -3.11 0.00 0.00; Mo 0.00 0.00 -3.11; Mo 3.12 0.00 0.00; Mo 0.00 3.12 0.00; Mo 1.58 4.72 4.73; Mo 4.72 1.58 4.73; Mo -1.57 1.58 4.73; Mo 1.58 -1.57 4.73; Mo 1.58 1.58 7.88", "run_times": ["a reference's energy against its size, by r²SCAN in VASP (1 atoms): 62 s on 32 vCPUs (AMD EPYC).", "a reference's energy against its size, by PBEsol in VASP (1 atoms): 46 s on 32 vCPUs (AMD EPYC).", "a reference's energy against its size, by RPBE in VASP (1 atoms): 48 s on 32 vCPUs (AMD EPYC).", "a relaxation by r²SCAN at the quick settings, in VASP, 7 runs (108 atoms): 2,053 to 6,341 s each on 32 vCPUs (AMD EPYC, Intel Xeon).", "the strained host, for its stiffness, by r²SCAN in VASP, 6 runs (1 atoms): 311 to 1,766 s each on 32 vCPUs (AMD EPYC).", "tests of the perfect cell for a distortion and a moment, by r²SCAN in VASP (108 atoms): 12,443 s on 32 vCPUs (AMD EPYC).", "a single point by r²SCAN at the final settings, and on a denser mesh with its density held, in VASP, 7 runs (108 atoms): 3,235 to 15,499 s each on 32 vCPUs (AMD EPYC, Intel Xeon).", "a search with the learned potential PET-MAD, 3 runs: 39 to 55 s each on 8 vCPUs (AMD EPYC).", "a single point by PBEsol at the final settings, in VASP, 7 runs (108 atoms): 753 to 1,938 s each on 32 vCPUs (AMD EPYC, Intel Xeon).", "a single point by RPBE at the final settings, in VASP, 7 runs (108 atoms): 578 to 2,565 s each on 32 vCPUs (AMD EPYC, Intel Xeon)."]}